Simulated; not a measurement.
{"material": "A free film of tetragonal (P4₂/nmc) HfO2 with (101) faces, 6 layers of cations thick, at its crystal's own lattice, bare, doped with 1 × (2 Sm for Hf and 1 O vacancy) in the cell", "series": ["A free film of tetragonal (P4₂/nmc) HfO2 with (101) faces, 6 layers of cations thick, at its crystal's own lattice, bare, doped with 1 × (a dopant's neutral group) in the cell. What changes is the dopant.", "A free film of HfO2, 6 layers of cations thick, with 4 in each, at its crystal's own lattice, doped with 1 × (2 Sm for Hf and 1 O vacancy) in the cell. What changes is the phase and its face.", "A free film of a compound in the phase tetragonal (P4₂/nmc) with (101) faces, 6 layers of cations thick, at its crystal's own lattice, bare, doped with 1 × (2 Sm for the host's cation and 1 O vacancy) in the cell. What changes is the compound."], "method": "Plane-wave PAW DFT in VASP 6.6.1, with static nuclei and a 600 eV cutoff, on a neutral periodic film of Hf22Sm2O47 with 14 Å of vacuum and a dipole correction. It was cut from the crystal's r²SCAN+rVV10 structure (indexed on a cell of 3.565, 3.565 and 5.157 Å at 90.0°, 90.0° and 90.0°), with a face of 7.131 × 7.212 Å at 60.4°. The 4f shell of Sm is held in the core. Energies are on a 1×2 k-mesh that is shifted off Γ. Levels are on a 2×2 one with Γ, which can miss a band's edge, and so are HSE06's energies, as differences from r²SCAN+rVV10's. One-shot HSE06 is HSE06's energy and levels on r²SCAN+rVV10's orbitals, without self-consistency. There is no vibrational energy, substrate or electrode. The cell has 24 cation sites, 4 in each layer, so the dopants aren't dilute. At each depth the learned potential PET-MAD, with an electrostatic term of ours, searched their sites and surroundings, from the undoped film's r²SCAN+rVV10 structure. The dopants stay in the named layers of cations, or for an anion beside them, and anything that only balances their charge may lie about a layer further. The middle is only 2 layers under a face's, so it isn't the bulk. It is both central layers, which dopants may share, so the sign of the vacuum's step there can depend on which the search took. r²SCAN+rVV10 relaxed the lowest few, with every atom free and steps from PET-MAD, and the other functionals' values are single points on the lowest that keeps the phase, or failing that the lowest. For the solution energy the undoped film takes up 2 cations of bixbyite Sm2O3 and gives off 2 cations of monoclinic HfO2. By our own mark, a doped film keeps its phase if the bonds of the half of its cations that lie furthest from the dopants are, as vectors, within 0.16 Å of the undoped film's on average.", "known_errors": ["r²SCAN+rVV10's segregation energies, against 4 estimated from annealed surfaces (Y in ZrO2 and Al2O3, Ca in MgO and Mg in Al2O3): 143% off on average (our mark is 50%), and 3 are too large in size; 4 of 4 have the right sign. This missed our marks. Their trends across dopants, and the solution energies, are unchecked.", "The crystals' ionisation energies in HSE06, one-shot or self-consistent, against 9 from photoemission on oxides and GaN: 7% off on average (our mark is 10%), and 3 are too large in size; the changes between them are 71% off (mark 50%), and 24 of 27 go the right way. This missed our marks.", "A search with twice the effort, from another seed, found a lower form, by over 0.05 eV a cell, in 3 of 35 of the dopants' depths that keep their phase. The largest gain was 1.05 eV a cell, or 70% of their mean solution energy.", "In PBEsol, Quantum ESPRESSO's energies for each area differ from VASP's by 1.1% on average, in 82 of our bare films.", "On average over the 348 of our bare HfO2 films that had both, one-shot HSE06 differs from self-consistent HSE06 by 0.3% in the energy for each area, +0.05 eV (+0.6%) in the ionisation energy and +0.13 eV (+2.5%) in the gap.", "Another code, our DFT code, with its own PAW files, puts the polar, antipolar and tetragonal crystals' r²SCAN+rVV10 energies over the monoclinic's within 2.1 meV per cation of VASP's, and within 3.5%.", "A dopant's own empty level may be further off. One-shot gaps are wider than self-consistent ones by 10% in TiO2, 32% in CeO2, and within 5% of them in our other compounds that had both.", "A doped film often has several nearly tied forms, and which is lowest can change the vacuum's step by 1 eV, or as much as its whole size."], "doubts": ["Some of these results are doubtful; see the notes after them."], "thickness_at_the_crystal's_density_nm": 1.76, "segregation_energy_eV_per_Sm": {"about": "The film's energy with the dopants there, over that with them in its middle.", "in the top layer": {"r²SCAN+rVV10": -0.924, "r²SCAN": -0.894, "PBEsol": -0.785, "LDA": -0.824, "one-shot HSE06": -0.851, "methods_agree_on_the_sign": "yes"}, "in the second layer": {"r²SCAN+rVV10": -0.505, "r²SCAN": -0.511, "PBEsol": -0.479, "LDA": -0.474, "one-shot HSE06": -0.513, "methods_agree_on_the_sign": "yes"}}, "about_the_edges": "Against the vacuum beside each face. The film's own edges are its last filled and first empty levels, wherever in the film they lie.", "the_undoped_film's_own_edges_eV": {"r²SCAN+rVV10": {"top": {"ionisation_energy": 7.16, "electron_affinity": 2.4}, "bottom": {"ionisation_energy": 7.15, "electron_affinity": 2.4}, "gap": 4.76}, "one-shot HSE06": {"top": {"ionisation_energy": 7.91, "electron_affinity": 1.93}, "bottom": {"ionisation_energy": 7.9, "electron_affinity": 1.93}, "gap": 5.97}}, "about_the_sites": "Coordinations are Hoppe's effective ones, with their weighted bond lengths, and charges are Bader's. A vacancy's place is the undoped film's O site that is left over when the others are paired with the doped film's anions. Those often move so that two or more sites share the vacancy, and another of them, a few Å away, could then as well have been given.", "with_the_dopants": {"in the top layer": {"search": "PET-MAD relaxed 981 starts, of which 449 left the phase, and r²SCAN+rVV10 relaxed 5. Of PET-MAD's starts, 8 came from the forms that like dopants or hosts take. The others ended -0.74 (out of the phase), -0.73 (out of the phase), -0.73 (out of the phase) and -0.09 (out of the phase) eV from this one.", "r²SCAN+rVV10_change_in_the_bonds_far_from_them_A": 0.02, "that_change_in_each_layer_from_the_top_A": [0.42, 0.43, 0.11, 0.04, 0.01, 0.01], "solution_energy_eV_per_Sm": {"r²SCAN+rVV10": -1.071, "r²SCAN": -1.049, "PBEsol": -0.983, "LDA": -1.074, "one-shot HSE06": -1.057, "methods_agree_on_the_sign": "yes"}, "change_from_the_undoped_film_in_the_top's_vacuum_over_the_bottom's_eV": {"r²SCAN+rVV10": -0.21, "r²SCAN": -0.22, "PBEsol": -0.24, "LDA": -0.25}, "the_film's_own_edges_eV": {"r²SCAN+rVV10": {"top": {"ionisation_energy": 6.91, "electron_affinity": 2.37}, "bottom": {"ionisation_energy": 7.13, "electron_affinity": 2.58}, "gap": 4.54}, "one-shot HSE06": {"top": {"ionisation_energy": 7.67, "electron_affinity": 1.91}, "bottom": {"ionisation_energy": 7.88, "electron_affinity": 2.12}, "gap": 5.76}}, "r²SCAN+rVV10_sites": [{"what": "Sm", "depth_under_the_top_layer_A": 0.03, "coordination": 6.4, "bond_A": 2.372, "bader_charge_e": 2.16}, {"what": "Sm", "depth_under_the_top_layer_A": 0.02, "distances_to_those_before_A": [3.52], "coordination": 6.5, "bond_A": 2.381, "bader_charge_e": 2.16}, {"what": "O vacancy", "depth_under_the_top_layer_A": 2.15, "distances_to_those_before_A": [4.09, 4.06]}]}, "in the second layer": {"search": "PET-MAD relaxed 819 starts, of which 253 left the phase, and r²SCAN+rVV10 relaxed 4. Of PET-MAD's starts, 9 came from the forms that like dopants or hosts take. The others ended -0.40 (out of the phase), +0.00 and +0.08 eV from this one.", "r²SCAN+rVV10_change_in_the_bonds_far_from_them_A": 0.04, "that_change_in_each_layer_from_the_top_A": [0.52, 0.37, 0.15, 0.07, 0.04, 0.02], "solution_energy_eV_per_Sm": {"r²SCAN+rVV10": -0.652, "r²SCAN": -0.666, "PBEsol": -0.677, "LDA": -0.724, "one-shot HSE06": -0.719, "methods_agree_on_the_sign": "yes"}, "change_from_the_undoped_film_in_the_top's_vacuum_over_the_bottom's_eV": {"r²SCAN+rVV10": -1.31, "r²SCAN": -1.31, "PBEsol": -1.2, "LDA": -1.19}, "the_film's_own_edges_eV": {"r²SCAN+rVV10": {"top": {"ionisation_energy": 5.85, "electron_affinity": 1.93}, "bottom": {"ionisation_energy": 7.15, "electron_affinity": 3.24}, "gap": 3.92}, "one-shot HSE06": {"top": {"ionisation_energy": 6.6, "electron_affinity": 1.66}, "bottom": {"ionisation_energy": 7.9, "electron_affinity": 2.97}, "gap": 4.93}}, "r²SCAN+rVV10_sites": [{"what": "Sm", "depth_under_the_top_layer_A": 3.0, "coordination": 7.6, "bond_A": 2.372, "bader_charge_e": 2.15}, {"what": "Sm", "depth_under_the_top_layer_A": 3.04, "distances_to_those_before_A": [3.58], "coordination": 7.6, "bond_A": 2.356, "bader_charge_e": 2.15}, {"what": "O vacancy", "depth_under_the_top_layer_A": 0.83, "distances_to_those_before_A": [4.01, 4.18]}]}, "in the middle": {"search": "PET-MAD relaxed 601 starts, of which 579 left the phase, and r²SCAN+rVV10 relaxed 4. Of PET-MAD's starts, 11 came from the forms that like dopants or hosts take. The others ended -1.04 (out of the phase), -0.33 (out of the phase) and -0.24 (out of the phase) eV from this one.", "r²SCAN+rVV10_change_in_the_bonds_far_from_them_A": 0.15, "that_change_in_each_layer_from_the_top_A": [0.36, 0.53, 0.4, 0.13, 0.05, 0.03], "solution_energy_eV_per_Sm": {"r²SCAN+rVV10": -0.147, "r²SCAN": -0.155, "PBEsol": -0.198, "LDA": -0.25, "one-shot HSE06": -0.206, "methods_agree_on_the_sign": "yes"}, "change_from_the_undoped_film_in_the_top's_vacuum_over_the_bottom's_eV": {"r²SCAN+rVV10": -0.46, "r²SCAN": -0.46, "PBEsol": -0.41, "LDA": -0.41}, "the_film's_own_edges_eV": {"r²SCAN+rVV10": {"top": {"ionisation_energy": 6.7, "electron_affinity": 2.46}, "bottom": {"ionisation_energy": 7.15, "electron_affinity": 2.91}, "gap": 4.24}, "one-shot HSE06": {"top": {"ionisation_energy": 7.45, "electron_affinity": 2.06}, "bottom": {"ionisation_energy": 7.9, "electron_affinity": 2.51}, "gap": 5.39}}, "r²SCAN+rVV10_sites": [{"what": "Sm", "depth_under_the_top_layer_A": 5.84, "coordination": 7.5, "bond_A": 2.358, "bader_charge_e": 2.15}, {"what": "Sm", "depth_under_the_top_layer_A": 5.83, "distances_to_those_before_A": [3.53], "coordination": 7.4, "bond_A": 2.357, "bader_charge_e": 2.15}, {"what": "O vacancy", "depth_under_the_top_layer_A": 3.61, "distances_to_those_before_A": [4.06, 4.05]}]}}, "r²SCAN+rVV10_structure_with_the_dopants_in_the_top_layer": {"cell_A": [[7.131, 0.0, 0.0], [3.565, 6.269, 0.0], [0.0, 0.0, 30.5]], "fractional_positions": {"O": "0.6104 0.2847 0.7702; 0.6426 0.7266 0.7666; 0.1301 0.7186 0.7644; 0.1009 0.2996 0.7559; 0.7892 0.9174 0.7107; 0.3166 0.8721 0.7040; 0.7340 0.4520 0.7026; 0.3447 0.4402 0.7003; 0.9618 0.5892 0.6646; 0.9510 0.0816 0.6572; 0.4715 0.0807 0.6558; 0.1199 0.2622 0.6174; 0.6142 0.7248 0.6158; 0.5847 0.3401 0.6156; 0.1669 0.7267 0.6153; 0.7767 0.9519 0.5763; 0.2814 0.9468 0.5680; 0.2947 0.3966 0.5620; 0.8147 0.3987 0.5615; 0.4497 0.6062 0.5255; 0.9383 0.6320 0.5230; 0.9658 0.0542 0.5162; 0.4876 0.0544 0.5159; 0.1137 0.2789 0.4763; 0.6140 0.2807 0.4760; 0.6407 0.7172 0.4686; 0.1486 0.7184 0.4682; 0.7842 0.9382 0.4295; 0.2812 0.9456 0.4286; 0.3107 0.3824 0.4200; 0.8142 0.3825 0.4198; 0.9512 0.6052 0.3806; 0.4512 0.6043 0.3806; 0.9789 0.0460 0.3727; 0.4820 0.0467 0.3726; 0.1200 0.2667 0.3324; 0.6190 0.2696 0.3319; 0.6472 0.7134 0.3244; 0.1466 0.7134 0.3243; 0.2885 0.9304 0.2864; 0.7875 0.9318 0.2860; 0.3153 0.3746 0.2789; 0.8169 0.3750 0.2788; 0.4572 0.5925 0.2360; 0.9561 0.5950 0.2357; 0.9812 0.0477 0.2299; 0.4782 0.0476 0.2298", "Hf": "0.4577 0.5817 0.7439; 0.9353 0.6066 0.7368; 0.8017 0.9018 0.6432; 0.8050 0.4124 0.6385; 0.2820 0.9408 0.6382; 0.2897 0.4113 0.6376; 0.6266 0.2546 0.5449; 0.6245 0.7519 0.5447; 0.1305 0.7524 0.5447; 0.1296 0.2472 0.5423; 0.9615 0.5842 0.4491; 0.4647 0.5777 0.4483; 0.4636 0.0830 0.4481; 0.9607 0.0828 0.4480; 0.3000 0.9072 0.3538; 0.8010 0.9051 0.3531; 0.2970 0.4120 0.3517; 0.7980 0.4122 0.3517; 0.6367 0.2338 0.2600; 0.1391 0.2288 0.2597; 0.6315 0.7449 0.2566; 0.1308 0.7449 0.2566", "Sm": "0.9521 0.0918 0.7387; 0.4547 0.0994 0.7386"}}, "notes_on_the_results": {"doubts": ["The film with the dopants in the top layer is only metastable. Another, in which the bonds far from them change by 0.49 Å, lies 0.74 eV a cell lower in r²SCAN+rVV10. No barrier towards the lower film was calculated, so this one may only rest on a shoulder on the way there.", "The film with the dopants in the second layer is only metastable. Another, in which the bonds far from them change by 0.49 Å, lies 0.40 eV a cell lower in r²SCAN+rVV10. No barrier towards the lower film was calculated, so this one may only rest on a shoulder on the way there.", "The film with the dopants in the middle is only metastable. Another, in which the bonds far from them change by 0.51 Å, lies 1.04 eV a cell lower in r²SCAN+rVV10. No barrier towards the lower film was calculated, so this one may only rest on a shoulder on the way there.", "With the dopants in the middle, the bonds of a face's layer change by 0.36 Å, though the film passes our mark, so the values that count from it include that rearrangement.", "The undoped film may have such a lower form too, whether or not its own record has found one, so this doesn't show that the dopants cause it."]}, "run_times": ["a crystal's r²SCAN+rVV10 relaxation in VASP, with steps from PET-MAD (12 atoms): 264 s on 8 vCPUs (AMD EPYC).", "a search of the faces with the learned potential PET-MAD, 2 runs (72 atoms): 217 to 561 s each on 16 vCPUs (AMD EPYC).", "a film's r²SCAN+rVV10 relaxation in VASP, with steps from PET-MAD, 18 runs (71 to 72 atoms): 811 to 2,399 s each on 16 vCPUs (AMD EPYC, Intel Xeon).", "a search of the dopants' sites with the learned potential PET-MAD, 12 runs (71 atoms): 251 to 842 s each on 32 vCPUs (AMD EPYC, Intel Xeon).", "a search of the dopants' sites with the learned potential PET-MAD, 6 runs (71 atoms): 93 to 252 s each on 8 vCPUs (AMD EPYC, Intel Xeon).", "a film's single points in VASP, in r²SCAN+rVV10, r²SCAN, PBEsol and the LDA, with Bader's charges by critic2, 4 runs (71 to 72 atoms): 1,202 to 1,618 s each on 16 vCPUs (AMD EPYC, Intel Xeon).", "a film's one-shot HSE06 single point in VASP, after one in r²SCAN+rVV10, 4 runs (71 to 72 atoms): 845 to 1,348 s each on 32 vCPUs (AMD EPYC, Intel Xeon).", "a crystal's single points in VASP, in r²SCAN+rVV10, r²SCAN, PBEsol and the LDA, with Bader's charges by critic2 (12 atoms): 244 s on 8 vCPUs (AMD EPYC).", "a crystal's one-shot HSE06 single point in VASP, after one in r²SCAN+rVV10, 2 runs (12 atoms): 135 to 234 s each on 8 vCPUs (AMD EPYC).", "a crystal's r²SCAN+rVV10 relaxation in VASP, with steps from PET-MAD (40 atoms): 1,708 s on 32 vCPUs (AMD EPYC).", "a crystal's single points in VASP, in r²SCAN+rVV10, r²SCAN, PBEsol and the LDA, with Bader's charges by critic2 (40 atoms): 703 s on 32 vCPUs (Intel Xeon).", "a crystal's one-shot HSE06 single point in VASP, after one in r²SCAN+rVV10 (40 atoms): 706 s on 16 vCPUs (Intel Xeon).", "a crystal's r²SCAN+rVV10 relaxation in VASP, with steps from PET-MAD (12 atoms): 473 s on 16 vCPUs (AMD EPYC).", "a crystal's single points in VASP, in r²SCAN+rVV10, r²SCAN, PBEsol and the LDA, with Bader's charges by critic2 (12 atoms): 176 s on 16 vCPUs (AMD EPYC)."]}